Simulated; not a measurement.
{"series": "A molecule breaks one of a surface atom's bonds (the etchant: HF; the surface: α-cristobalite SiO₂(101) with 4.9 NH₂ per nm²; the site: 1; the bond: to *O (a back bond); the atom's end groups: F₂; the atom's bonds to the solid: 2; the earlier steps: 1 × HF)", "what_changes": "the proton's relay", "about": "These values are gathered from the members' own records, and the series may have further members that aren't given here. A pair of members is compared in the methods that have both. The methods disagree on it if two put it in opposite orders, each by more than any stated margin, and it's otherwise too close to tell if one is within that margin. Signs are counted likewise. A percentage is null where the mean size is within the margin. Agreement between methods doesn't show that they're right.", "quantities": [{"quantity": "the barrier from the lowest earlier minimum on the surface to the saddle, in eV"}, {"quantity": "the largest rise on the whole way from the reactants to the products, any desorption included, in eV"}, {"quantity": "the saddle's energy from the gas, in eV"}, {"quantity": "the adsorption energy, in eV", "methods_and_checks": [{"for": ["HF"], "about": "Plane-wave PAW DFT on slabs in VASP 6.6.1, with no zero-point terms. A learned potential proposed the structures, r²SCAN+rVV10 converged them, and any other method is a single point on those. Where 17 saddles from the same search were set against experiments, mostly for small molecules on silicon and metals, r²SCAN+rVV10's energy from the gas was off by 0.38 eV on average (70% of their mean size), and too low in 16. Against seven measured activation energies of eliminations from silanes, halodisilanes and germanes in the gas, r²SCAN+rVV10 with zero-point terms was off by 0.18 eV on average (8%), and missed our mark on the changes between like reactions (0.28 eV off, or about 100% of their mean size). On those molecules ωB97M-V (7%) and CCSD(T) (5%) met our marks. The highest step of one atom's removal didn't predict the measured activation energies of eight whole etches of Si and SiO₂, and missed our mark. Three of those, all by halogens or their atoms, had a stage for which no path to a stable product was found, and the other five were off by 0.8 eV on average (about 80%). These checks, and any counts of repeated searches, are from calculations in our DFT code, another code. The quickest 26 of 28 steps that were searched afresh in both codes had the same sort of outcome, though in one a search found only a part of the path. Their r²SCAN+rVV10 barriers and other energies differed by a mean 0.018 eV (under 2%), and by at most 0.05 eV but for two reaction energies (0.13 and 0.28 eV), whose searches probably found different products. The other 2 weren't compared. RPBE has no dispersion term, so can put a state that dispersion binds, as it does a large adsorbed molecule, far too high. The methods' agreement is therefore also counted without it."}, {"for": ["H₂O", "NH₃", "a group of the surface", "none"], "about": "Plane-wave PAW DFT on slabs in VASP 6.6.1, with no zero-point terms. A learned potential proposed the structures, r²SCAN+rVV10 converged them, and any other method is a single point on those. Where 17 saddles from the same search were set against experiments, mostly for small molecules on silicon and metals, r²SCAN+rVV10's energy from the gas was off by 0.38 eV on average (70% of their mean size), and too low in 16. Against seven measured activation energies of eliminations from silanes, halodisilanes and germanes in the gas, r²SCAN+rVV10 with zero-point terms was off by 0.18 eV on average (8%), and missed our mark on the changes between like reactions (0.28 eV off, or about 100% of their mean size). On those molecules ωB97M-V (7%) and CCSD(T) (5%) met our marks. The highest step of one atom's removal didn't predict the measured activation energies of eight whole etches of Si and SiO₂, and missed our mark. Three of those, all by halogens or their atoms, had a stage for which no path to a stable product was found, and the other five were off by 0.8 eV on average (about 80%). These checks, and any counts of repeated searches, are from calculations in our DFT code, another code. The quickest 26 of 28 steps that were searched afresh in both codes had the same sort of outcome, though in one a search found only a part of the path. Their r²SCAN+rVV10 barriers and other energies differed by a mean 0.018 eV (under 2%), and by at most 0.05 eV but for two reaction energies (0.13 and 0.28 eV), whose searches probably found different products. The other 2 weren't compared. RPBE has no dispersion term, so can put a state that dispersion binds, as it does a large adsorbed molecule, far too high. The methods' agreement is therefore also counted without it. A value “on a cluster” is a hybrid's on the slab, corrected to the named method on a cluster that is cut from it, and so isn't independent of that hybrid's."}], "agreement": {"margin": 0.03, "all methods but RPBE and CCSD(T) on a cluster and ωB97M-V on a cluster": {"on_each_pair's_order": {"agree": 9, "disagree": 0, "too_close_to_tell": 1}}, "all methods": {"on_each_pair's_order": {"agree": 9, "disagree": 1}}, "HSE06-D3(BJ) against r²SCAN+rVV10": {"on_each_pair's_order": {"agree": 9, "disagree": 0, "too_close_to_tell": 1}, "mean_difference": 0.098, "mean_absolute_difference_as_percent_of_the_mean_size": 9.0}, "rev-vdW-DF2 against r²SCAN+rVV10": {"on_each_pair's_order": {"agree": 9, "disagree": 0, "too_close_to_tell": 1}, "mean_difference": 0.086, "mean_absolute_difference_as_percent_of_the_mean_size": 7.9}, "RPBE against r²SCAN+rVV10": {"on_each_pair's_order": {"agree": 9, "disagree": 0, "too_close_to_tell": 1}, "mean_difference": 0.56, "mean_absolute_difference_as_percent_of_the_mean_size": 51.2}, "CCSD(T) on a cluster against r²SCAN+rVV10": {"on_each_pair's_order": {"agree": 5, "disagree": 0, "too_close_to_tell": 1}, "mean_difference": 0.16, "mean_absolute_difference_as_percent_of_the_mean_size": 16.1}, "ωB97M-V on a cluster against r²SCAN+rVV10": {"on_each_pair's_order": {"agree": 5, "disagree": 0, "too_close_to_tell": 1}, "mean_difference": 0.123, "mean_absolute_difference_as_percent_of_the_mean_size": 12.3}}}, {"quantity": "the reaction energy, in eV", "methods_and_checks": [{"for": ["HF"], "about": "Plane-wave PAW DFT on slabs in VASP 6.6.1, with no zero-point terms. A learned potential proposed the structures, r²SCAN+rVV10 converged them, and any other method is a single point on those. Where 17 saddles from the same search were set against experiments, mostly for small molecules on silicon and metals, r²SCAN+rVV10's energy from the gas was off by 0.38 eV on average (70% of their mean size), and too low in 16. Against seven measured activation energies of eliminations from silanes, halodisilanes and germanes in the gas, r²SCAN+rVV10 with zero-point terms was off by 0.18 eV on average (8%), and missed our mark on the changes between like reactions (0.28 eV off, or about 100% of their mean size). On those molecules ωB97M-V (7%) and CCSD(T) (5%) met our marks. The highest step of one atom's removal didn't predict the measured activation energies of eight whole etches of Si and SiO₂, and missed our mark. Three of those, all by halogens or their atoms, had a stage for which no path to a stable product was found, and the other five were off by 0.8 eV on average (about 80%). These checks, and any counts of repeated searches, are from calculations in our DFT code, another code. The quickest 26 of 28 steps that were searched afresh in both codes had the same sort of outcome, though in one a search found only a part of the path. Their r²SCAN+rVV10 barriers and other energies differed by a mean 0.018 eV (under 2%), and by at most 0.05 eV but for two reaction energies (0.13 and 0.28 eV), whose searches probably found different products. The other 2 weren't compared. RPBE has no dispersion term, so can put a state that dispersion binds, as it does a large adsorbed molecule, far too high. The methods' agreement is therefore also counted without it. A relay comes back unchanged, so it can't change this energy. Any differences here only show which forms of the surface and the product each case's search found."}, {"for": ["H₂O", "NH₃", "a group of the surface", "none"], "about": "Plane-wave PAW DFT on slabs in VASP 6.6.1, with no zero-point terms. A learned potential proposed the structures, r²SCAN+rVV10 converged them, and any other method is a single point on those. Where 17 saddles from the same search were set against experiments, mostly for small molecules on silicon and metals, r²SCAN+rVV10's energy from the gas was off by 0.38 eV on average (70% of their mean size), and too low in 16. Against seven measured activation energies of eliminations from silanes, halodisilanes and germanes in the gas, r²SCAN+rVV10 with zero-point terms was off by 0.18 eV on average (8%), and missed our mark on the changes between like reactions (0.28 eV off, or about 100% of their mean size). On those molecules ωB97M-V (7%) and CCSD(T) (5%) met our marks. The highest step of one atom's removal didn't predict the measured activation energies of eight whole etches of Si and SiO₂, and missed our mark. Three of those, all by halogens or their atoms, had a stage for which no path to a stable product was found, and the other five were off by 0.8 eV on average (about 80%). These checks, and any counts of repeated searches, are from calculations in our DFT code, another code. The quickest 26 of 28 steps that were searched afresh in both codes had the same sort of outcome, though in one a search found only a part of the path. Their r²SCAN+rVV10 barriers and other energies differed by a mean 0.018 eV (under 2%), and by at most 0.05 eV but for two reaction energies (0.13 and 0.28 eV), whose searches probably found different products. The other 2 weren't compared. RPBE has no dispersion term, so can put a state that dispersion binds, as it does a large adsorbed molecule, far too high. The methods' agreement is therefore also counted without it. A value “on a cluster” is a hybrid's on the slab, corrected to the named method on a cluster that is cut from it, and so isn't independent of that hybrid's. A relay comes back unchanged, so it can't change this energy. Any differences here only show which forms of the surface and the product each case's search found."}], "agreement": {"margin": 0.03, "all methods but RPBE and CCSD(T) on a cluster and ωB97M-V on a cluster": {"on_each_pair's_order": {"agree": 0, "disagree": 0, "too_close_to_tell": 10}}, "all methods": {"on_each_pair's_order": {"agree": 0, "disagree": 0, "too_close_to_tell": 10}}, "HSE06-D3(BJ) against r²SCAN+rVV10": {"on_each_pair's_order": {"agree": 0, "disagree": 0, "too_close_to_tell": 10}, "mean_difference": 0.1, "mean_absolute_difference_as_percent_of_the_mean_size": 20.0}, "rev-vdW-DF2 against r²SCAN+rVV10": {"on_each_pair's_order": {"agree": 0, "disagree": 0, "too_close_to_tell": 10}, "mean_difference": 0.06, "mean_absolute_difference_as_percent_of_the_mean_size": 12.0}, "RPBE against r²SCAN+rVV10": {"on_each_pair's_order": {"agree": 0, "disagree": 0, "too_close_to_tell": 10}, "mean_difference": 0.232, "mean_absolute_difference_as_percent_of_the_mean_size": 46.4}}}]}